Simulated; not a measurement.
{"formula": "Sc3MgRh2", "space_group": "P4/mmm", "property": "surface energy and work function", "of": {"face": "(0 0 1)", "terminations": ["Sc, with Rh at 1.52 Å beneath it as cut", "Mg, with Sc at 2.21 Å beneath it as cut"]}, "method": {"name": "r²SCAN on a slab", "program": "dft", "known_error": "In our r²SCAN tests, work functions were 0.2 eV too low on average and up to 0.7 (37 faces of 16 crystals), and five elements' mean surface energies within 21% of measurement; compounds' are untested."}, "notes": ["The surface stress is rough: in our test on one face of a metal, it went from 0.8 to 1.9 N/m with the mesh and the thickness.", "The cut breaks 38.1 Sc–Mg (3.19 Å) bonds per nm², for the two new faces together.", "The slab's two sides differ, so its energy and stress are their means, and any pair of numbers is in the order of the terminations.", "The slab is bare and stoichiometric. A learned potential (PET-OMat) chose its cut and starting positions, from which r²SCAN relaxed it, with its middle held. A reconstruction may have been missed, and no other thickness was tried."], "caution": "Some of these results are doubtful; see the notes after them.", "structure": {"cell": {"a": 3.241, "c": 10.76}, "sites": [["Sc", "1a", 0, 0, 0], ["Sc", "2g", 0, 0, 0.2943], ["Mg", "1d", 0.5, 0.5, 0.5], ["Rh", "2h", 0.5, 0.5, 0.1528]], "relaxed_in": "r²SCAN", "starting_structure": "a calculated one, made by putting other elements into a structure from the Materials Project or the Crystallography Open Database and relaxing it with the learned potential PET-OMat", "slab": {"atoms": 6, "thickness_A": 10.8, "surface_cell": {"a": 3.24, "b": 3.24, "gamma": 90.0}}}, "values": {"mean_surface_energy_J_per_m2": 0.99, "work_function_eV": [3.5, 3.01], "mean_tensile_surface_stress_averaged_over_directions_N_per_m": 1.0, "outer_atoms_move_out_from_slab_middle_A": [{"Sc": -0.04}, {"Mg": 0.03}]}, "ground_state": {"method": "r²SCAN", "program": "dft", "energy_above_hull_meV_per_atom": 4, "magnetic_order": "none"}, "notes_on_the_results": {"notes": ["The final run, on a finer mesh than the relaxation's, leaves forces of up to 0.08 eV/Å, so the moves are rough."]}, "run_times": {"this_property": ["The learned potential PET-OMat, first guess at the structure, which DFT may not use (6 atoms): 11 s on 4 vCPUs (AMD EPYC).", "The learned potential PET-OMat, screening and relaxations of candidate slabs, 3 runs (at most 112 atoms): from 57 s (1 face) to 5.3 min (14 faces) on 16 vCPUs, summing to 7.6 min.", "r²SCAN relaxation in a fixed cell (6 atoms, 144 k-points, cell with vacuum, 4 steps): 11 s on 4 vCPUs (AMD EPYC 9R45).", "r²SCAN relaxation in a fixed cell, 4 runs (cell with vacuum): from 84 s (30 atoms, 48 k-points, 4 steps) to 11 min (60 atoms, 24 k-points, 6 steps) on 16 vCPUs (Intel Xeon), summing to 18 min.", "r²SCAN single point, 3 runs (6 atoms): from 13 s (289 k-points, cell with vacuum) to 46 s (1,785 k-points) on 4 vCPUs, summing to 74 s.", "r²SCAN single point, 6 runs: from 28 s (12 atoms, 1,080 k-points) to 4.3 min (60 atoms, 51 k-points, cell with vacuum) on 16 vCPUs (Intel Xeon), summing to 13 min.", "Together these used 10 vCPU-hours.", "These runs were for 5 cuts of its faces together."]}}